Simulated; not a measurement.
{"step": "NH3* → NH2* + H*", "face": "Mo(111)", "about": "Part of a network of reactions for the thermal atomic layer deposition of Mo on itself. The slab was cut from the crystal at rev-vdW-DF2's lattice (a = 3.149 Å), and is 9.7 Å thick, with its lowest 50% of atoms held. In rev-vdW-DF2 its surface energy is 8% above that of the lowest face that was tried, (110). In rev-vdW-DF2's tests of this slab with Cl, CO and an adatom, a finer k-mesh than the energies' moved an energy of adsorption by up to 0.03 eV (1.5%), a wider cell (where the site was the same) by 0.010 eV (0.6%), and more held layers by 0.06 eV (3.7%), where the percentages are of those energies' mean size.", "method": "Plane-wave PAW DFT in our DFT code. rev-vdW-DF2 made the structures and vibrations, from starts that learned potentials proposed, and r²SCAN+rVV10, optB88-vdW and RPBE are single points on those structures. optB88-vdW is close kin to rev-vdW-DF2, so their agreement shows little, and RPBE has no dispersion, so it binds large fragments too weakly. A star marks what is adsorbed. Each fragment is alone in its cell on a clean face, where a film that grows is crowded and rough. Energies are electronic, with no zero-point energy unless they say so. The slab is Mo84, with its lowest 42 atoms held, in a cell of 1.20 nm² by 25 Å, with a dipole correction. Its k-mesh is 2×2 shifted for structures and 3×3 shifted for energies, which are extrapolated from a Gaussian smearing of 0.2 eV. Each energy had a search for lower electronic states. rev-vdW-DF2's also tested for a magnet, and the other methods have spin only where it found one. Wavenumbers are with the slab held still, so by the reduced mass the stretch of a bond to one of its atoms is too low, by up to about half where that atom is much the lighter. Reactants and products are each at their lowest found, and apart, from runs that aren't among those timed here. Free molecules and solids were relaxed in rev-vdW-DF2 too, in cells and meshes of their own, and each method has one cutoff for them and the slab. Atoms count as bonded within 1.22 times the sum of their covalent radii plus 0.1 Å, and hollows of different stacking aren't told apart.", "search": "The learned potential PET-MAD began 18 scans and 40 guesses with the bonds half made, and refined the lowest, which it also tried at 24 other places. Another learned potential climbed from 32 copies of the lowest tops. DFT tried 2 of the lowest paths, and a lower one may exist. Moves between sites and conformers are taken to be faster than the step. One calculator jumped between all these structures, which is the likely cause of any warning on its trajectory's energy.", "known_errors": ["Against 15 barriers of small molecules on Ru, Rh, Ir and NiAl, derived from measurements (three are those of functionals that match molecular beams, one of them RPBE), the mean absolute error was 0.41 eV (46% of the mean size) in rev-vdW-DF2, 0.50 (55%) in r²SCAN+rVV10, 0.35 (39%) in optB88-vdW and 0.16 (18%) in RPBE. On average rev-vdW-DF2 put the 7 from the gas 0.56 eV (77%) too low, the 5 splittings on the surface 0.29 eV (31%) too low and the 3 recombinations 0.28 eV (22%) too high. In rev-vdW-DF2, 29 differences between them of over 0.2 eV (0.87 on average) were 58% off, and 86% had the right sign. So rev-vdW-DF2 missed our pass mark (0.2 eV and 25%, with differences under 50% off and 85% right in sign). RPBE met it. Trends between faces are barely tested. No measured case had a halogen, a precursor or a large ligand, or was on Mo or a silicide.", "A random 162 steps were searched again on PET-MAD alone, about three times as hard and from another seed. In rev-vdW-DF2 its top was over 0.1 eV lower (about 14% of a typical barrier) in 24, and that much higher in 11. Only 10 of the lower ones were converged saddles that lead to the products, and those were at most 0.5 eV lower.", "As a test of the program alone, VASP made r²SCAN+rVV10 single points on the same structures for 1099 steps of smaller fragments without spin. Its barriers differed from our DFT code's by a mean 0.004 eV (0.6% of their mean size), and by at most 0.03."], "outcome": "The top is a saddle that was converged on DFT's forces, with a negative curvature along its mode. DFT relaxations from its two sides gave the structures before and after it. Those could stop at 0.05 eV/Å, so either may be a shelf and no true minimum.", "top_above_the_reactants_eV": {"rev-vdW-DF2": 0.8, "r²SCAN+rVV10": 0.83, "optB88-vdW": 0.84, "RPBE": 0.96, "range": "0.16 eV, 19% of their mean size (0.04 eV without RPBE)"}, "top_above_the_free_molecule_eV": {"rev-vdW-DF2": -0.29, "r²SCAN+rVV10": -0.37, "optB88-vdW": -0.26, "RPBE": 0.28, "range": "0.65 eV, 217% of their mean size (0.11 eV without RPBE)", "signs": "differ, but only by RPBE's"}, "reaction_energy_eV": {"rev-vdW-DF2": -0.69, "r²SCAN+rVV10": -0.8, "optB88-vdW": -0.7, "RPBE": -0.55, "range": "0.25 eV, 36% of their mean size (0.11 eV without RPBE)", "signs": "agree"}, "rates": {"about": "By transition-state theory, at kT/h over the highest in free energy of the top and the two sides, with no tunnelling, diffusion or count of equivalent paths. Where two fragments meet, a constant is per site, and is to be multiplied by both coverages. The adsorbate's atoms vibrate harmonically on a rigid slab, with imaginary modes and those under 50 cm⁻¹ raised to that, which understates the entropy of what is loosely bound.", "°C": [200, 300, 400], "forward": {"rev-vdW-DF2_zero_point_change_to_the_top_eV": -0.18, "rev-vdW-DF2_prefactor_over_the_top_at_300_°C_per_s": "7.7e+11", "log10_rate_constant_per_s": {"rev-vdW-DF2": [5.3, 6.5, 7.3], "r²SCAN+rVV10": [5.0, 6.2, 7.1], "optB88-vdW": [4.9, 6.2, 7.0], "RPBE": [3.6, 5.0, 6.1], "range": [1.7, 1.5, 1.2], "range_without_RPBE": [0.4, 0.3, 0.3]}}, "backward": {"rev-vdW-DF2_zero_point_change_to_the_top_eV": -0.03, "rev-vdW-DF2_prefactor_over_the_top_at_300_°C_per_s": "6.6e+12", "log10_rate_constant_per_s": {"rev-vdW-DF2": [-2.8, 0.0, 1.9], "r²SCAN+rVV10": [-4.4, -1.3, 0.8], "optB88-vdW": [-3.3, -0.5, 1.5], "RPBE": [-3.0, -0.2, 1.8], "range": [1.6, 1.3, 1.1], "range_without_RPBE": [1.6, 1.3, 1.1]}}, "from_the_gas": {"about": "Of an ideal gas that is trapped at every collision, and then either leaves or takes this step, on 15 sites a nm².", "collisions_per_site_and_s_at_10_Pa": [20000.0, 18000.0, 16000.0], "log10_chance_per_collision": {"rev-vdW-DF2": [0.0, -0.2, -0.3], "r²SCAN+rVV10": [0.0, 0.0, -0.1], "optB88-vdW": [-0.1, -0.3, -0.5], "RPBE": [-5.1, -4.7, -4.3], "range": [5.1, 4.7, 4.2], "range_without_RPBE": [0.1, 0.3, 0.4]}}}, "in_rev-vdW-DF2": {"apart": {"NH3*": "N to 1 Mo", "H*": "H to 2 Mo", "NH2*": "N to 2 Mo"}, "along_the_path": {"before": {"eV_against_the_top_on_the_structures_mesh": -0.77, "parting_N1–H3_Å": 1.02, "bonded": "N to 1 Mo"}, "top": {"eV_against_the_top_on_the_structures_mesh": 0.0, "parting_N1–H3_Å": 1.39, "bonded": "N to 2 Mo; H to 1 Mo"}, "after": {"eV_against_the_top_on_the_structures_mesh": -1.21, "parting_N1–H3_Å": 2.49, "bonded": "N to 2 Mo; H to 2 Mo"}}, "at_the_top": {"bonds_to_the_slab_Å": {"N1–Mo(s)": [2.18, 2.49], "H3–Mo(s)": [1.92]}, "own_bonds_Å": {"N1–H2": 1.03, "N1–H4": 1.03}, "bader_charge_e": -0.38, "bader_charges_e": {"N1": -1.09, "H2": 0.36, "H3": -0.02, "H4": 0.37}, "work_function_eV": {"clean": 4.27, "with_it": 3.9}, "d_band_centre_of_the_bonded_atoms_when_clean_eV": -0.15, "largest_move_of_a_slab_atom_Å": 0.09, "wavenumbers_cm-1": "1304i 112 216 387 413 543 826 972 1393 1482 3296 3398", "structure_Å": "N1 0.00 0.00 1.58; H2 -0.70 0.36 2.24; H3 -0.51 -1.22 1.16; H4 0.76 -0.44 2.12; Mo(s) -0.88 -0.69 -0.64; Mo(s) 0.82 1.32 0.06"}}, "notes": ["No barrier was sought between the gas and its adsorbed state."], "run_times": ["a search for a fragment's poses with the learned potential PET-MAD (88 atoms): 239 s on 16 vCPUs (Intel Xeon).", "a search for a step's saddles with the learned potential PET-MAD (88 atoms): 735 s on 16 vCPUs (Intel Xeon).", "rev-vdW-DF2 search for a saddle and its ends in our DFT code, with the learned potential PET-MAD choosing the steps (88 atoms): 3,367 s on 16 vCPUs (Intel Xeon).", "rev-vdW-DF2 relaxation of a slab in our DFT code (84 atoms): 71 s on 16 vCPUs (Intel Xeon).", "rev-vdW-DF2 single point on a slab in our DFT code, with a search for lower electronic states, 3 runs (84 to 88 atoms): 55 to 929 s each on 16 vCPUs (AMD EPYC, Intel Xeon).", "r²SCAN+rVV10 single point on a slab in our DFT code, with a search for lower electronic states, 2 runs (84 to 88 atoms): 183 to 194 s each on 16 vCPUs (AMD EPYC).", "optB88-vdW single point on a slab in our DFT code, with a search for lower electronic states, 2 runs (84 to 88 atoms): 81 to 184 s each on 16 vCPUs (Intel Xeon).", "RPBE single point on a slab in our DFT code, with a search for lower electronic states, 2 runs (84 to 88 atoms): 168 to 244 s each on 16 vCPUs (Intel Xeon).", "searches for saddles and their ends with a learned potential, and not DFT (88 atoms): 33 s on one shared H100.", "rev-vdW-DF2 force constants of an adsorbate by finite differences in our DFT code (88 atoms): 540 s on 16 vCPUs (AMD EPYC)."]}